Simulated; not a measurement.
{"formula": "Cu2O", "space_group": "Pn-3m", "property": "surface energy and band edges", "of": {"face": "(1 1 0)", "termination": "half a plane of Cu, with CuO at 1.50 Å beneath it as cut"}, "method": {"name": "r²SCAN on a slab, with HSE06 for the band edges that are marked so", "program": "dft", "known_error": "In our tests on ten faces, ionisation energies were on average 0.4 eV off in HSE06 and 0.8 in r²SCAN, and up to 1.1 and 1.7 too low (MgO), and seven faces' affinities 0.3 and 0.4 eV off on average, and up to 0.9 and 1.2; the surface energy is untested."}, "notes": ["The band edges are the crystal's own, and leave out the face's states in the gap.", "The cut leaves half of one plane on each side, and a face that ends in a whole plane can have very different values. The measurements needn't be of this ending.", "The cut breaks 7.8 Cu–O (1.84 Å) bonds per nm², for the two new faces together.", "The slab is bare and stoichiometric. A learned potential (PET-OMat) chose its cut and starting positions, from which r²SCAN relaxed it, with its middle held. A reconstruction may have been missed.", "The remaining notes are on the crystal's structure and ground state.", "r²SCAN binds monovalent Cu in oxides too weakly against divalent Cu and the metal, by about 0.1 eV for each Cu atom in our test against measurement. So it makes Cu₂O unstable against CuO and Cu, though the real one is stable.", "r²SCAN puts Cu's and Ag's filled d levels too high, so such a compound's gap is typically 0.8 to 1.5 eV too narrow, and can close."], "caution": "Some of these results are doubtful; see the notes after them.", "structure": {"origin_choice": 2, "cell": {"a": 4.246}, "sites": [["Cu", "4b", 0, 0, 0], ["O", "2a", 0.25, 0.25, 0.25]], "relaxed_in": "r²SCAN", "starting_structure": "a measured one from the Crystallography Open Database", "slab": {"atoms": 84, "thickness_A": 21.0, "surface_cell": {"a": 6.0, "b": 8.49, "gamma": 90.0}}}, "values": {"surface_energy_J_per_m2": 0.99, "ionisation_energy_eV": 4.61, "electron_affinity_eV": 3.82, "ionisation_energy_hse06_eV": 5.13, "electron_affinity_hse06_eV": 3.1, "gap_at_face_eV": 0.63, "empty_surface_states_below_conduction_bottom_eV": 0.17, "tensile_surface_stress_averaged_over_directions_N_per_m": 1.0, "outer_atoms_move_out_from_slab_middle_A": {"Cu": -0.95}}, "measured": ["The measured ionisation energy is 5.78 eV, on the (111) face, with a (1×1) surface, at 90 K, by laser photoemission, on a natural crystal (Tanimura et al., arXiv:1909.08440, 2019).", "A measured value depends on the face, and on how clean and flat the surface was.", "Measured on Cu2O (cuprite, Pn-3m): electron affinity 3.1 eV (300 K, approximate value).", "Measured on Cu2O (Pn-3m): electron affinity 3.1 eV (approximate value).", "Measured on Cu2O (cuprite, Pn-3m): electron affinity 3.1 eV (300 K, approximate).", "Measured on Cu2O (Pn-3m): ionisation energy 5.15 eV (photoemission threshold)."], "ground_state": {"method": "r²SCAN", "program": "dft", "energy_above_hull_meV_per_atom": 27, "magnetic_order": "none"}, "notes_on_the_results": {"notes": ["Relaxing moves Cu atoms by up to 1.0 Å, so the values are of a face that has rearranged, and may no longer end as it was cut."]}, "run_times": {"this_property": ["The learned potential PET-OMat, screening and relaxations of candidate slabs, 3 runs (at most 128 atoms): from 2.2 min (1 face) to 6.5 min (8 faces) on 16 vCPUs (AMD EPYC), summing to 14 min.", "r²SCAN relaxation in a fixed cell, 6 runs (cell with vacuum): from 6.2 min (60 atoms, 12 k-points, 5 steps) to 59 min (144 atoms, 6 k-points, 5 steps) on 16 vCPUs (Intel Xeon), summing to 2.3 h.", "r²SCAN single point, 9 runs: from 35 s (12 atoms, 216 k-points) to 26 min (144 atoms, 9 k-points, cell with vacuum) on 16 vCPUs (Intel Xeon), summing to 74 min.", "r²SCAN single point, 3 runs: from 60 s (12 atoms, 240 k-points) to 2.0 min (60 atoms, 6 k-points, cell with vacuum) on 4 vCPUs (Intel Xeon), summing to 4.2 min.", "r²SCAN single point with band energies, 3 runs (cell with vacuum): from 5.7 min (84 atoms, 20 k-points, bands at 16 k-points) to 47 min (144 atoms, 9 k-points, bands at 14 k-points) on 16 vCPUs (Intel Xeon), summing to 65 min.", "r²SCAN single point with band energies (6 atoms, 256 k-points, bands at 1 k-point): 4 s on 4 vCPUs (Intel Xeon).", "HSE06 single point, 2 runs: 7 s (6 atoms, 256 k-points) and 1.9 h (60 atoms, 6 k-points, cell with vacuum) on 16 vCPUs (Intel Xeon).", "HSE06 single point (60 atoms, 6 k-points, cell with vacuum): 21 min on 32 vCPUs (Intel Xeon).", "Together these used 119 vCPU-hours.", "These runs were for 3 cuts of its faces together."]}}